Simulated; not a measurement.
{"material": "amorphous InGaZnO₄", "defect": "Tl in place of Ga", "method": "These results are calculated by density functional theory, in the hybrid HSE06 unless a key names another functional. The film is modelled by 6 periodic cells, with no surface, which were chosen from 8 for a low energy and a wide gap. First the learned potential PET-MAD-S 1.6 quenched them from the melt at about 60 K/ps, with springs to keep hot anions from pairing. r²SCAN then aged each by keeping whichever of over 100 local disturbances lowered it, and r²SCAN+rVV10 relaxed it to zero stress. Plain r²SCAN then relaxed its atoms once more. Each site is a random Ga atom of a cell. The film only relaxes about the defect, and isn't melted or annealed with it, so an impurity that was there during growth may be bonded otherwise. Our plane-wave PAW DFT code relaxed each charge at fixed volume and spin, first in r²SCAN (500 eV) from distorted starts and from the neighbouring charges' structures, and then in HSE06 (450 eV) from the best of those, at the k-point (¼, ¼, ¼), with Γ too for the band edges. Spin–orbit coupling and zero-point motion are left out. Charged cells have Kumagai and Oba's correction, and vertical levels that of Gake et al., both in our own code, with the film's dielectric constants from perturbation theory in r²SCAN, at Γ in one to three of its cells.", "known_error": "In our tests, mostly on vacancies, H and main-group guests in oxides and nitrides, a site's thermodynamic level in HSE06 moved by 0.05 eV in VASP at the same structures (root mean square), by 0.2 in a cell four times as large, and by 0.2 with 60% more starts, which moved a mean of six sites by 0.1. Most hardly moved, and a few by 1 eV or more. Those starts moved HSE06's vertical levels by 0.4 eV, and formation energies in both HSE06 and r²SCAN by 0.2, apart from two sites in Si₃N₄. Where we compared them, HSE06's gaps of such cells lay from about 1.5 eV under measured ones (SiO₂ and AlN) to about 1 over (Nb₂O₅), so whether a level near an edge is in a real film's gap isn't settled.", "check_against_measurements": "In HSE06, eleven vertical levels in amorphous oxides were 0.9 eV from measured absorption, photoemission and detrapping energies (root mean square), which misses our bar of 0.6, though an absorption also has the attraction that these leave out. The error in a change was 1.2 eV, against 2.1 for predicting none. HSE06's thermodynamic levels in two silicate glasses failed against redox potentials in melts: under 80% of pairs were in order, and changes were worse than predicting none. A melt compensates each charge and these cells don't, and the errors follow the defect's charge, by about 1 eV for each unit.", "definitions": "A level is the Fermi level at which two relaxed charges are equal in energy, whatever barrier lies between them. A vertical level keeps the atoms of its first charge, and has no attraction between electron and hole. Each method's edges are its own highest filled and lowest empty levels of the same cell with nothing added. They can be tail states, and they and the film's own traps can lie on the miscoordinated atoms that a fast quench leaves. U is the level at which a charge gains an electron less that at which it loses one. It is given only at sites where every carrier is on or beside the defect, and the spin on the Tl changes in both steps with no bond between anions made or broken, so its mean needn't be the difference of the mean levels. A carrier counts as spread if under about half of it lies in a sphere of 15 atoms' volume. So small a cell can't hold a shallow, hydrogen-like state. A state with no unpaired electron is spin-restricted. Each method has its own state of each charge, which is the lowest that it found, except that one with a spread carrier has to be 0.7 eV lower to count, and one with a carrier trapped elsewhere 0.5 eV. Charges that weren't tried can be lower, as the film itself can trap further carriers. A bond is any contact within 0.45 Å of the covalent radii's sum that no third atom bridges at over 80°. Formation energies have the Fermi level at the method's own valence edge, and exchange atoms with hcp Tl and α-Ga. They leave out what the glass itself gained, where undoing the defect shows a gain. If the Tl held all the change, its formal valence would be the charge plus 3. An atom's spin or share is that in its Voronoi cell.", "charges_tried": ["+1", "0", "−1", "−2"], "site": "1 of 6", "place_angstrom": [0.41, 10.18, 9.8], "bonds_of_the_Ga_that_was_there_in_r2scan": "O at 1.81, O at 1.85, O at 1.88, O at 1.90 Å", "the_host_cells_atoms_by_number_of_bonds_in_r2scan": {"Ga": {"4": 6, "5": 8, "6": 1}, "In": {"5": 6, "6": 9}, "O": {"2": 1, "3": 20, "4": 38, "5": 1}, "Zn": {"4": 11, "5": 3, "6": 1}}, "structure_before_relaxing_made_from_the_r2scan_host": {"lattice_angstrom": [[10.942, -0.154, -0.306], [-0.154, 10.827, 0.158], [-0.302, 0.157, 10.75]], "positions_angstrom": {"Ga1": [3.92, 10.62, 8.98], "Ga2": [4.67, 2.75, 1.48], "Ga3": [8.18, 0.43, 5.32], "Ga4": [5.01, 9.77, 6.33], "Ga5": [4.98, 7.7, 8.51], "Ga6": [7.88, 6.59, 10.1], "Ga7": [2.89, 10.76, 1.01], "Ga8": [5.82, 5.01, 3.67], "Ga9": [0.45, 5.38, 10.34], "Ga10": [8.26, 3.6, 6.56], "Ga11": [8.92, 6.56, 2.73], "Ga12": [6.26, 7.88, 3.9], "Ga13": [7.44, 6.81, 6.64], "Ga14": [8.37, 9.06, 1.46], "In15": [-0.2, 1.94, 5.29], "In16": [5.55, 2.37, 5.08], "In17": [5.66, 10.84, 2.97], "In18": [5.35, 5.43, 0.11], "In19": [1.69, 7.91, 7.05], "In20": [1.86, 0.28, 6.72], "In21": [2.35, 1.67, 3.27], "In22": [3.07, 6.03, 2.58], "In23": [0.12, 4.09, 2.6], "In24": [2.75, 7.51, -0.29], "In25": [2.45, 4.02, 5.53], "In26": [0.57, 8.9, 2.4], "In27": [7.82, 9.44, 8.82], "In28": [8.68, 3.73, 10.2], "In29": [10.15, 1.23, 0.97], "O30": [9.84, 9.07, 9.24], "O31": [10.08, 5.34, 3.38], "O32": [4.79, 6.64, 4.02], "O33": [7.09, 9.92, 10.76], "O34": [3.82, 6.34, 9.24], "O35": [3.52, 3.52, 7.54], "O36": [9.29, 3.31, 8.1], "O37": [1.39, 9.42, 11.23], "O38": [9.79, 8.13, 3.26], "O39": [4.58, 4.26, 5.17], "O40": [9.6, 5.67, 9.81], "O41": [1.33, 4.12, 9.21], "O42": [6.87, 3.57, 4.03], "O43": [8.33, 0.29, 7.45], "O44": [0.33, 1.56, 7.42], "O45": [2.93, 1.9, 1.26], "O46": [1.66, 6.07, 0.93], "O47": [4.3, 7.04, 1.15], "O48": [4.81, 9.42, 4.46], "O49": [6.53, 3.07, 7.01], "O50": [3.78, 11.0, 7.17], "O51": [2.11, 4.25, 3.4], "O52": [8.77, 2.26, 5.42], "O53": [2.21, -0.34, 2.62], "O54": [9.93, 10.03, 1.48], "O55": [2.04, 1.89, 5.3], "O56": [8.43, 5.36, 6.09], "O57": [6.29, 0.52, 5.81], "O58": [7.02, 4.96, 10.36], "O59": [2.82, 0.84, 9.75], "O60": [5.72, 6.28, 7.21], "O61": [6.14, 7.41, 10.08], "O62": [4.22, 3.69, 10.53], "O63": [6.76, 8.94, 2.45], "O64": [2.45, 5.96, 6.43], "O65": [1.06, 6.87, 9.0], "O66": [7.18, 8.17, 5.47], "O67": [4.83, 4.52, 2.15], "O68": [5.95, 9.24, 7.88], "O69": [6.26, 1.79, 1.43], "O70": [7.18, 6.3, 3.23], "O71": [4.48, 1.68, 3.42], "O72": [1.47, 9.47, 5.53], "O73": [0.13, 1.08, 10.25], "O74": [8.47, 7.42, 11.72], "O75": [7.66, 0.65, 3.5], "O76": [-0.36, 7.47, 6.56], "O77": [9.75, 10.63, 5.23], "O78": [3.97, 8.96, 9.68], "O79": [1.44, 9.65, 8.36], "O80": [11.18, 1.84, 2.84], "O81": [5.44, 1.08, 9.13], "O82": [4.58, 10.18, 1.33], "O83": [0.31, 4.06, 5.92], "O84": [2.0, 7.68, 3.3], "O85": [8.15, 7.33, 8.29], "O86": [9.11, 3.06, 1.6], "O87": [3.84, 8.24, 6.88], "O88": [8.72, 1.49, -0.64], "O89": [0.32, 3.55, 0.58], "Zn90": [0.23, 3.51, 7.78], "Zn91": [1.79, 2.4, -0.31], "Zn92": [9.68, 1.3, 8.42], "Zn93": [5.19, 4.44, 7.19], "Zn94": [7.72, 2.47, 2.73], "Zn95": [6.65, 0.99, 10.67], "Zn96": [2.66, 5.19, 8.29], "Zn97": [6.65, 1.21, 7.69], "Zn98": [10.31, 8.85, 5.02], "Zn99": [5.57, 8.6, 0.63], "Zn100": [10.29, 5.62, 5.32], "Zn101": [4.0, 2.49, 9.1], "Zn102": [2.89, 9.17, 4.14], "Zn103": [4.2, 6.64, 5.83], "Zn104": [10.15, 7.34, 8.29], "Tl105": [0.41, 10.18, 9.8]}}, "gap_in_hse06_ev": 2.77, "gap_in_r2scan_ev": 1.57, "levels": [{"charges": "+1/0", "above_valence_edge_in_hse06_ev": 0.32, "below_conduction_edge_in_hse06_ev": 2.45, "above_valence_edge_in_r2scan_ev": -0.05, "notes_on_hse06": ["Here the spin changes on the atoms beside the Tl, and hardly on the Tl itself."]}, {"charges": "0/−1", "above_valence_edge_in_hse06_ev": 3.64, "below_conduction_edge_in_hse06_ev": -0.87, "above_valence_edge_in_r2scan_ev": 2.5, "notes_on_hse06": ["Here it lies above the conduction edge, so charge −1 is at best metastable."]}, {"charges": "−1/−2", "above_valence_edge_in_hse06_ev": 2.36, "below_conduction_edge_in_hse06_ev": 0.41, "above_valence_edge_in_r2scan_ev": 1.43, "notes_on_hse06": ["Here neither charge is the lowest anywhere in the gap."]}, {"charges": "0/−2", "above_valence_edge_in_hse06_ev": 3.0, "below_conduction_edge_in_hse06_ev": -0.23, "above_valence_edge_in_r2scan_ev": 1.97, "notes_on_hse06": ["Here it lies above the conduction edge, so charge −2 is at best metastable."]}], "vertical_levels": [{"from_charge": "+1", "to_charge": "0", "above_valence_edge_in_hse06_ev": 1.63, "below_conduction_edge_in_hse06_ev": 1.14}, {"from_charge": "−1", "to_charge": "0", "above_valence_edge_in_hse06_ev": 1.57, "below_conduction_edge_in_hse06_ev": 1.2}, {"from_charge": "−1", "to_charge": "−2", "above_valence_edge_in_hse06_ev": 3.36, "below_conduction_edge_in_hse06_ev": -0.59, "notes_on_hse06": ["Here it lies within the conduction band."]}, {"from_charge": "−2", "to_charge": "−1", "above_valence_edge_in_hse06_ev": 1.45, "below_conduction_edge_in_hse06_ev": 1.32}], "u_by_charge_in_hse06_ev": {"−1": -1.28}, "states_in_hse06": [{"charge": "+1", "unpaired_electrons": 1, "carriers": "on or beside the defect", "lowest_of_the_charges_tried_at_fermi_levels": "below 0.32 eV", "formation_energy_in_r2scan_ev": 3.95, "correction_included_in_hse06_ev": 0.23, "bonds_of_the_added_Tl": "O at 2.06, O at 2.10, O at 2.27, O at 2.27, O at 2.44, O at 2.49 Å", "atoms_with_most_spin": [{"atom": "O30", "spin": 0.86, "from_the_added_atom_angstrom": 2.3, "bonds": "In at 2.20, Zn at 2.21, Tl at 2.27 Å"}], "other_minima": [{"uncorrected_energy_over_this_in_hse06_ev": -0.13, "unpaired_electrons": 1, "carriers": "some trapped elsewhere in the film"}, {"uncorrected_energy_over_this_in_hse06_ev": 0.06, "unpaired_electrons": 1, "carriers": "some trapped elsewhere in the film"}], "unpaired_electrons_tried_in_either_method": [1], "starts": {"HSE06": 3, "r²SCAN": 15}, "largest_force_ev_per_angstrom": 0.046, "relaxed_positions_of_atoms_that_moved_over_0.15_angstrom": {"Ga1": [4.01, 10.58, 8.87], "Ga3": [8.22, 0.49, 5.0], "Ga4": [5.19, 9.62, 6.21], "In20": [2.07, 0.24, 6.54], "In27": [7.67, 9.41, 8.97], "In28": [8.72, 3.82, 10.35], "In29": [9.97, 1.2, 1.22], "O30": [9.77, 8.92, 9.44], "O43": [8.37, 0.23, 7.73], "O44": [0.5, 1.39, 7.48], "O46": [1.7, 6.21, 0.88], "O50": [3.96, 10.99, 7.03], "O54": [9.96, 10.0, 1.34], "O57": [6.47, 0.44, 5.65], "O66": [6.86, 8.18, 5.55], "O71": [4.46, 1.57, 3.53], "O73": [-0.01, 1.43, 10.43], "O75": [7.8, 0.65, 3.19], "O79": [1.68, 9.56, 8.16], "O86": [9.13, 3.15, 1.73], "O88": [8.6, 1.62, -0.39], "O89": [0.26, 3.85, 0.69], "Zn90": [0.26, 3.33, 7.89], "Zn91": [1.69, 2.66, -0.07], "Zn92": [9.4, 1.42, 8.74], "Zn94": [7.6, 2.58, 2.65], "Zn104": [10.13, 7.15, 8.18], "Tl105": [0.51, 10.59, 9.51]}}, {"charge": "0", "unpaired_electrons": 0, "lowest_of_the_charges_tried_at_fermi_levels": "above 0.32 eV", "formation_energy_in_r2scan_ev": 3.91, "bonds_of_the_added_Tl": "O at 2.07, O at 2.12, O at 2.12, O at 2.24, O at 2.51 Å", "unpaired_electrons_tried_in_either_method": [0], "starts": {"HSE06": 3, "r²SCAN": 7}, "largest_force_ev_per_angstrom": 0.018, "relaxed_positions_of_atoms_that_moved_over_0.15_angstrom": {"Ga1": [3.77, 10.57, 8.92], "In29": [10.02, 1.21, 1.12], "O44": [0.38, 1.43, 7.5], "O73": [0.0, 1.44, 10.42], "O79": [1.77, 9.62, 8.26], "O88": [8.61, 1.57, -0.52], "O89": [0.28, 3.81, 0.68], "Zn90": [0.26, 3.39, 7.88], "Zn91": [1.73, 2.63, -0.09], "Zn92": [9.48, 1.39, 8.57], "Tl105": [0.41, 10.45, 9.66]}}, {"charge": "−1", "unpaired_electrons": 1, "carriers": "on or beside the defect", "formation_energy_in_r2scan_ev": 6.41, "correction_included_in_hse06_ev": -0.02, "bonds_of_the_added_Tl": "O at 2.19, O at 2.25, O at 2.31, O at 2.32, Zn at 2.81 Å", "atoms_with_most_spin": [{"atom": "Tl105", "spin": 0.3}, {"atom": "O30", "spin": 0.16, "from_the_added_atom_angstrom": 2.3, "bonds": "In at 2.08, Ga at 2.15, Ga at 2.18, Tl at 2.31 Å"}, {"atom": "O79", "spin": 0.13, "from_the_added_atom_angstrom": 2.2, "bonds": "In at 2.08, In at 2.11, Tl at 2.19 Å"}, {"atom": "O73", "spin": 0.12, "from_the_added_atom_angstrom": 2.3, "bonds": "Zn at 1.94, In at 2.10, Ga at 2.13, Tl at 2.32 Å"}], "unpaired_electrons_tried_in_either_method": [1], "starts": {"HSE06": 1, "r²SCAN": 13}, "largest_force_ev_per_angstrom": 0.051, "relaxed_positions_of_atoms_that_moved_over_0.15_angstrom": {"Ga6": [8.03, 6.72, 10.11], "Ga7": [2.6, 10.84, 0.94], "Ga11": [8.88, 6.54, 2.92], "Ga14": [8.31, 8.94, 1.18], "In18": [5.48, 5.51, 0.07], "In27": [7.65, 9.35, 8.83], "In29": [10.13, 1.1, 1.21], "O30": [9.1, 8.58, 10.12], "O31": [9.95, 5.17, 3.44], "O33": [6.87, 10.01, 10.75], "O37": [1.34, 9.28, 11.31], "O38": [9.99, 7.93, 3.4], "O45": [3.01, 2.07, 1.35], "O54": [9.77, 9.93, 1.7], "O61": [6.24, 7.45, 9.95], "O62": [4.35, 3.78, 10.46], "O66": [7.04, 8.28, 5.46], "O70": [7.18, 6.32, 3.56], "O73": [0.57, 1.03, 11.07], "O74": [8.2, 7.22, 11.96], "O82": [4.35, 10.27, 1.32], "O85": [8.22, 7.41, 8.05], "O88": [8.91, 1.45, -0.61], "O89": [0.25, 3.76, 0.63], "Zn91": [1.75, 2.56, -0.09], "Zn92": [9.53, 1.31, 8.33], "Zn99": [5.46, 8.71, 0.65], "Zn104": [10.1, 6.93, 8.08], "Tl105": [-0.1, 10.11, 9.79]}}, {"charge": "−2", "unpaired_electrons": 0, "carriers": "on or beside the defect", "formation_energy_in_r2scan_ev": 7.84, "correction_included_in_hse06_ev": 0.26, "bonds_of_the_added_Tl": "O at 2.29, O at 2.31, O at 2.55, Zn at 2.67 Å", "other_minima": [{"uncorrected_energy_over_this_in_hse06_ev": 0.23, "unpaired_electrons": 0}], "unpaired_electrons_tried_in_either_method": [0, 2], "starts": {"HSE06": 3, "r²SCAN": 31}, "largest_force_ev_per_angstrom": 0.017, "relaxed_positions_of_atoms_that_moved_over_0.15_angstrom": {"Ga1": [4.09, 10.61, 8.98], "Ga6": [7.97, 6.59, 10.36], "Ga7": [2.53, 10.87, 0.85], "Ga11": [8.81, 6.56, 3.12], "Ga12": [6.0, 8.08, 3.89], "Ga13": [7.39, 6.9, 6.28], "Ga14": [8.23, 8.84, 1.16], "In15": [-0.15, 1.84, 5.38], "In17": [5.54, 10.91, 2.86], "In20": [1.97, 0.22, 6.92], "In24": [2.69, 7.61, -0.43], "In27": [7.69, 9.29, 8.81], "In29": [10.16, 1.03, 1.21], "O30": [8.83, 8.28, 10.26], "O31": [9.88, 5.14, 3.5], "O33": [6.8, 9.95, 10.75], "O37": [1.29, 9.3, 11.27], "O38": [9.97, 7.94, 3.39], "O40": [9.51, 5.66, 9.62], "O45": [3.01, 2.12, 1.36], "O48": [4.64, 9.56, 4.35], "O51": [2.07, 4.39, 3.44], "O53": [2.02, -0.31, 2.63], "O54": [9.71, 9.86, 1.63], "O56": [8.6, 5.37, 6.31], "O58": [7.12, 4.89, 10.55], "O59": [2.87, 0.84, 9.61], "O60": [5.78, 6.27, 7.07], "O61": [6.25, 7.26, 9.82], "O63": [6.59, 8.95, 2.39], "O65": [0.94, 6.79, 8.94], "O66": [6.65, 8.53, 5.55], "O68": [5.8, 9.39, 8.0], "O70": [7.22, 6.46, 4.12], "O73": [0.61, 1.1, 11.08], "O74": [7.86, 7.08, 12.22], "O76": [-0.19, 7.36, 6.42], "O79": [1.59, 9.4, 8.37], "O82": [4.27, 10.34, 1.33], "O83": [0.38, 3.95, 6.03], "O85": [8.36, 7.75, 7.58], "O86": [9.17, 2.86, 1.65], "O88": [8.91, 1.39, -0.58], "O89": [0.21, 3.85, 0.65], "Zn90": [0.29, 3.39, 7.89], "Zn91": [1.73, 2.66, -0.01], "Zn92": [9.55, 1.2, 8.36], "Zn99": [5.34, 8.77, 0.7], "Zn100": [10.42, 5.48, 5.33], "Zn102": [2.75, 9.27, 4.1], "Zn104": [9.96, 6.8, 7.93], "Tl105": [-0.19, 10.04, 9.66]}}]}